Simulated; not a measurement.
{"formula": "Ag2NiCoF7", "space_group": "Imma", "property": "band gap", "method": {"name": "HSE06, without phonons or spin–orbit coupling", "program": "dft", "known_error": "In our tests on 44 magnetic insulators of 3d metals, HSE06 missed the measured gap, mostly an edge of absorption, by 0.7 eV on average, and was usually too wide."}, "notes": ["Those differ slightly, which adds to the error of any difference between the runs, and can by itself fail a check.", "The least direct gap is taken within one spin.", "HSE06 can hold up moments and open a false gap in a compound that is really a metal, as many with one d electron or a mixed valence are.", "Coordinates of k are in the reciprocal axes of the conventional cell.", "The remaining notes are on the crystal's structure and ground state.", "r²SCAN+U can choose the wrong magnetic order, or give one to a crystal that really has none."], "values": {"band_gap_eV": 1.93, "gap_type": "indirect, but nearly direct", "least_direct_gap_eV": 1.94, "least_direct_gap_at": "zone-boundary point k = (0.5, 0, 0.5)", "sizes_of_the_largest_moments_within_atomic_spheres_μB": {"Co": 3.19, "Ni": 1.74}}, "structure": {"cell": {"a": 7.311, "b": 10.306, "c": 7.546}, "sites": [["Ag", "4a", 0, 0, 0], ["Ag", "4c", 0.25, 0.25, 0.25], ["Ni", "4d", 0.25, 0.25, 0.75], ["Co", "4b", 0, 0, 0.5], ["F", "4e", 0, 0.25, 0.8502], ["F", "8h", 0, 0.0925, 0.2773], ["F", "16j", 0.194, 0.1158, 0.5674]], "relaxed_in": "r²SCAN+U (U = 2.4 eV on Ni and 2.3 eV on Co)", "starting_structure": "a guess, made by putting other elements into another crystal's structure, and relaxing or resizing it with learned potentials"}, "ground_state": {"method": "r²SCAN+U", "program": "dft", "energy_above_hull_meV_per_atom": 0, "band_gap_eV": 0.54, "magnetic_order": "ferrimagnetic"}, "notes_on_the_results": {"notes": ["Both edges belong to the minority spin."]}, "run_times": {"this_property": ["HSE06 single point with band energies (22 atoms, 3×3×3 k-mesh, bands at 7 k-points, spin-polarised): 3.7 min on 16 vCPUs (Intel Xeon).", "PBEsol+U single point (22 atoms, 2×2×2 k-mesh, spin-polarised): 25 s on 4 vCPUs (Intel Xeon).", "PBEsol+U single point (22 atoms, 2×2×2 k-mesh, spin-polarised): 6 s on 16 vCPUs (Intel Xeon).", "PBEsol+U search for the lowest filling of the orbitals (22 atoms, 2×2×2 k-mesh, spin-polarised, light settings): 2.6 min on 4 vCPUs (Intel Xeon).", "HSE06 single point with band energies (22 atoms, 3×3×3 k-mesh, bands at 7 k-points, spin-polarised): 9.0 min on 16 vCPUs (Intel Xeon).", "Together these used 3.6 vCPU-hours."]}}